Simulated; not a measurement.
{"formula": "BaCaAl4O8", "space_group": "Imm2", "property": "piezoelectric response", "method": {"name": "r²SCAN, from the Berry phases and stresses of strained cells, the Born charges and the vibrations at Γ, at 0 K", "program": "dft", "known_error": "In our tests of r²SCAN on three crystals like wurtzite, d₃₃ was 2 to 20% from the measured one, and a soft crystal's coefficients, or those whose electrons' and atoms' parts largely cancel, can be much further off."}, "notes": ["The coefficients are the independent ones of one domain, in Voigt's notation, with x along a and y in the plane of a and b. e is for a held strain, and d for a free crystal. Both change sign in the inverted crystal.", "The remaining notes are on the crystal's structure and ground state.", "The gap in r²SCAN is typically 20 to 30% too narrow, by our tests."], "structure": {"cell": {"a": 8.147, "b": 9.03, "c": 5}, "sites": [["Ba", "2a", 0, 0, 0], ["Ca", "2b", 0, 0.5, 0.4321], ["Al", "8e", 0.2047, 0.333, 0.9572], ["O", "4c", 0.2046, 0, 0.5592], ["O", "4d", 0, 0.3304, 0.0639], ["O", "8e", 0.2077, 0.3253, 0.6048]], "relaxed_in": "r²SCAN", "starting_structure": "a calculated one, made by putting other elements into a structure from the Materials Project or the Crystallography Open Database and relaxing it with the learned potential PET-OMat"}, "values": {"largest_longitudinal_e_C_per_m2": 1.25, "largest_longitudinal_d_pC_per_N": 9.5, "largest_shear_d_pC_per_N": 10.0, "size_of_hydrostatic_d_pC_per_N": 4.5, "largest_longitudinal_g_mV_m_per_N": 95.0, "largest_thickness_coupling_k2_percent": 9.9, "largest_shear_thickness_coupling_k2_percent": 6.1, "largest_clamped_film_e31f_C_per_m2": 0.63, "largest_harvesting_figure_GPa": 4.1, "e_C_per_m2": {"e15": 0.19, "e24": 0.05, "e31": -0.05, "e32": 0.14, "e33": -1.25}, "d_pC_per_N": {"d15": 3.5, "d24": 0.8, "d31": 1.7, "d32": 3.3, "d33": -9.5}, "elastic_constants_GPa": {"C11": 164, "C12": 48.0, "C13": 52.3, "C22": 205, "C23": 65.0, "C33": 165, "C44": 58.2, "C55": 55.3, "C66": 42.7}}, "ground_state": {"method": "r²SCAN", "program": "dft", "energy_above_hull_meV_per_atom": 0, "magnetic_order": "none"}, "notes_on_the_results": {"notes": ["The longitudinal e is largest in size along c, at −1.25 C/m². Of that, +0.30 comes from the electrons with the atoms held, and −1.55 from the atoms' shifts.", "A plate's most nearly longitudinal thickness vibration has a coupling k² of up to 9.9%, with the plate's normal along c. Along it, the static permittivity with the cell held is 9.9, and the stiffness against stretching is 165 GPa. A shear thickness vibration's k² is up to 6.1%, with the normal along (x, y, z) = (0.00, 0.58, 0.81). Its motion is along (x, y, z) = (0.00, 0.79, −0.62), with an e of 0.57 C/m² in size and a stiffness at zero field of 59.1 GPa. The static permittivity along that normal is 9.6.", "In a film that its substrate holds in the plane, the transverse coefficient e₃₁,f, which is the charge on its faces for a stretch in the plane, is up to 0.63 C/m² in size, with the film's normal along c. With that normal, e₃₁,f is +0.63 C/m² for a stretch along (x, y, z) = (0.00, 1.00, 0.00), against +0.34 for one across that. Of the +0.63, −0.28 comes from the electrons with the atoms held, and +0.91 from the atoms' shifts, to which the vibration at 793 cm⁻¹ (72% O and 28% Al, by kinetic energy) gives +0.48. The harvesting figure e₃₁,f²/ε is up to 4.1 GPa, with the normal along c, where the film's relative permittivity is 10.9.", "In size, the largest longitudinal d is 9.5 pC/N, along c. The largest voltage coefficient g of a plate with electrodes on its faces, which is d over the free crystal's permittivity, both along its normal, is 95.0 mV m/N, along c. The largest shear coefficient of any cut is 10.0 pC/N in size, with the field along (x, y, z) = (0.00, 0.57, 0.82), and the shear in a plane that contains the field. The hydrostatic coefficient, which is the polarisation that an equal pressure on all sides gives, is 4.5 pC/N in size. For a field along the polar axis, in whichever sense gives the larger result, the least of the three principal strain coefficients is −3.3 pC/N."]}, "run_times": {"this_property": ["r²SCAN DFPT Γ-point phonons, permittivity and Born charges with their ground state (14 atoms, 45 k-points, further k-points of its own for the field's response): 22 s on 16 vCPUs (AMD EPYC).", "r²SCAN single point with Berry-phase polarisation, 7 runs (14 atoms, 5×5×5 k-mesh): 13 to 16 s each on 4 vCPUs (AMD EPYC), summing to 1.7 min.", "Together these used 13 vCPU-minutes."]}}